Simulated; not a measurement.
{"formula": "CdBeSe2", "space_group": "Pna2_1", "property": "piezoelectric response", "method": {"name": "r²SCAN, from the Berry phases and stresses of strained cells, the Born charges and the vibrations at Γ, at 0 K", "program": "dft", "known_error": "In our tests of r²SCAN on three crystals like wurtzite, d₃₃ was 2 to 20% from the measured one, and a soft crystal's coefficients, or those whose electrons' and atoms' parts largely cancel, can be much further off."}, "notes": ["The coefficients are the independent ones of one domain, in Voigt's notation, with x along a and y in the plane of a and b. e is for a held strain, and d for a free crystal.", "The remaining notes are on the crystal's structure and ground state.", "The gap in r²SCAN is typically 20 to 30% too narrow, by our tests."], "caution": "Some of these results are doubtful; see the notes after them.", "structure": {"cell": {"a": 6.785, "b": 8.032, "c": 6.525}, "sites": [["Cd", "4a", 0.0887, 0.1227, 0], ["Be", "4a", 0.0719, 0.6258, 0.0014], ["Se", "4a", 0.0534, 0.5982, 0.6575], ["Se", "4a", 0.109, 0.1518, 0.5961]], "relaxed_in": "r²SCAN", "starting_structure": "a calculated one from the Alexandria database"}, "values": {"largest_longitudinal_e_C_per_m2": 0.11, "largest_longitudinal_d_pC_per_N": 1.9, "largest_shear_d_pC_per_N": 4.6, "size_of_hydrostatic_d_pC_per_N": 0.7, "largest_longitudinal_g_mV_m_per_N": 23.0, "largest_thickness_coupling_k2_percent": 0.1, "largest_shear_thickness_coupling_k2_percent": 0.6, "largest_clamped_film_e31f_C_per_m2": 0.17, "largest_harvesting_figure_GPa": 0.3, "e_C_per_m2": {"e15": 0.11, "e24": 0.07, "e31": 0.1, "e32": 0.12, "e33": -0.11}, "d_pC_per_N": {"d15": 4.6, "d24": 2.6, "d31": 0.9, "d32": 1.4, "d33": -1.7}, "elastic_constants_GPa": {"C11": 98.4, "C12": 48.4, "C13": 34.7, "C22": 107, "C23": 41.2, "C33": 122, "C44": 26.8, "C55": 23.4, "C66": 30.3}}, "ground_state": {"method": "r²SCAN", "program": "dft", "energy_above_hull_meV_per_atom": 26, "magnetic_order": "none"}, "notes_on_the_results": {"notes": ["The longitudinal e is largest in size along c, at −0.11 C/m². Of that, +0.70 comes from the electrons with the atoms held, and −0.81 from the atoms' shifts.", "A plate's most nearly longitudinal thickness vibration has a coupling k² of up to 0.1%, with the plate's normal along (x, y, z) = (0.87, 0.00, 0.50). Along it, the static permittivity with the cell held is 9.2, and the stiffness against stretching is 94 GPa. A shear thickness vibration's k² is up to 0.6%, with the normal along a. Its motion is along (x, y, z) = (0.00, 0.00, 1.00), with an e of 0.11 C/m² in size and a stiffness at zero field of 23.4 GPa. The static permittivity along that normal is 9.0.", "In a film that its substrate holds in the plane, the transverse coefficient e₃₁,f, which is the charge on its faces for a stretch in the plane, is up to 0.17 C/m² in size, with the film's normal along (x, y, z) = (0.90, 0.00, 0.43). With that normal, e₃₁,f is −0.17 C/m² for a stretch along (x, y, z) = (−0.43, 0.00, 0.90), against 0.00 for one across that. Of the −0.17, +0.59 comes from the electrons with the atoms held, and −0.76 from the atoms' shifts. The harvesting figure e₃₁,f²/ε is up to 0.3 GPa, with the normal along (x, y, z) = (0.90, 0.00, 0.43), where the film's relative permittivity is 9.1.", "In size, the largest longitudinal d is 1.9 pC/N, along (x, y, z) = (0.86, 0.00, 0.51). The largest voltage coefficient g of a plate with electrodes on its faces, which is d over the free crystal's permittivity, both along its normal, is 23.0 mV m/N, along (x, y, z) = (0.87, 0.00, 0.50). The largest shear coefficient of any cut is 4.6 pC/N in size, with the field along a, and the shear in a plane that contains the field. The hydrostatic coefficient, which is the polarisation that an equal pressure on all sides gives, is 0.7 pC/N in size. For a field along the polar axis, in whichever sense gives the larger result, the least of the three principal strain coefficients is −1.4 pC/N.", "The electrons' and the atoms' parts largely cancel, so e and the figures that follow from it are rough."]}, "run_times": {"this_property": ["r²SCAN DFPT Γ-point phonons, permittivity and Born charges with their ground state (16 atoms, 48 k-points, further k-points of its own for the field's response): 2.9 min on 16 vCPUs (AMD EPYC).", "r²SCAN single point with Berry-phase polarisation, 7 runs (16 atoms, 48 k-points): 1.7 to 2.0 min each on 4 vCPUs (AMD EPYC), summing to 13 min.", "Together these used 99 vCPU-minutes."]}}